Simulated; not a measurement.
{"formula": "BAsO4", "space_group": "I-4", "property": "point defect", "of": {"defect": "B on As's site"}, "method": {"name": "HSE06 supercell at one k-point, with the atoms held where r²SCAN left them after a search in PBEsol, and corrected for its size", "program": "VASP 6.6.1, with our DFT code for the band gap and the permittivities, and pydefect 0.10.1 for the correction"}, "notes": ["Charges from +2 to −2 were calculated, in a supercell of 78 atoms whose images lie 10.0 Å apart. There, at one mean-value k-point, away from Γ, VASP relaxed 18 defect structures with PBEsol, and then, with r²SCAN, the best at each charge that the defect held. A relaxation stops, often at its first step in the second functional, once it is predicted to gain under 4 meV more in the first or 8 meV in the second, and that gain is counted. One that runs out of steps may have up to 50 meV left. The size correction (after Kumagai and Oba) uses a static permittivity of 5.1 to 6.0 by axis.", "Each charge's spin was chosen at a k-point that splits degenerate levels, and in PBEsol unless another came close there, so a higher one may be the true one. Only the nearest neighbours are listed, so longer bonds may be left out.", "The remaining notes are on the crystal's structure and ground state.", "The gap in r²SCAN is typically 20 to 30% too narrow, by our tests."], "caution": "Some of these results are doubtful; see the notes after them.", "structure": {"cell": {"a": 4.486, "c": 6.813}, "sites": [["B", "2a", 0, 0, 0], ["As", "2c", 0, 0.5, 0.25], ["O", "8g", 0.1579, 0.2246, 0.1175]], "relaxed_in": "r²SCAN", "starting_structure": "a measured one from the Crystallography Open Database"}, "values": {"host_band_gap_eV": 6.86, "stable_charges": null, "transition_levels": [{"charges": "+1/0", "above_valence_band_eV": null, "below_conduction_band_eV": null}, {"charges": "0/-1", "above_valence_band_eV": 2.57, "below_conduction_band_eV": 4.29}, {"charges": "-1/-2", "above_valence_band_eV": 3.67, "below_conduction_band_eV": 3.19}]}, "ground_state": {"method": "r²SCAN", "program": "our DFT code", "energy_above_hull_meV_per_atom": 0, "magnetic_order": "none"}, "notes_on_the_results": {"notes": ["VASP then ran HSE06 on four of the defect's structures and on the perfect cell, with the atoms held. Those are the states that were stable in r²SCAN or might become so, and the hybrid hasn't tested any other charge. The valence-band top is the perfect cell's highest level, moved by r²SCAN's step from its k-point to the true top, and the gap of 6.9 eV is HSE06's by our DFT code.", "The study in r²SCAN has these doubts. At a charge of +1, but for the move of the valence-band top to HSE06's, holes are bound hardly more deeply than in the perfect crystal, if at all, and may lie on the host. So that charge isn't counted. Whether a charge more positive than 0 is stable isn't known, since that turns on an energy that this method can't give. The hybrid ran only on its structures, so a level beside a charge of +1 isn't settled here either.", "As the Fermi level rises through the gap, the defect's charge seems to go from +1 to 0, then −1, then −2. (+1/0) isn't settled, and came out 1.21 eV above the valence-band top and 5.66 eV below the conduction-band bottom. (0/−1) lies 2.57 eV above the valence-band top and 4.29 eV below the conduction-band bottom. (−1/−2) lies 3.67 eV above the valence-band top and 3.19 eV below the conduction-band bottom.", "Counting from the valence-band top, the study from r²SCAN's energies, in the same gap, has (+1/0) at 1.06 eV; (0/−1) at 2.64 eV; (−1/−2) at 3.74 eV. Not all of that study's levels are settled.", "At a charge of −2, it has 4 O at 1.47 Å, where As had 4 O at 1.69 Å. At a charge of −1, with one unpaired electron and 87% of the atoms' spin on two O, it has 4 O at 1.43 to 1.48 Å, where As had 4 O at 1.69 Å. At a charge of 0, with two unpaired electrons and 89% of the atoms' spin on four O, it has 4 O at 1.44 Å, where As had 4 O at 1.69 Å. At a charge of +1, with one unpaired electron and 87% of the atoms' spin on two O, it has 4 O at 1.39 to 1.51 Å, where As had 4 O at 1.69 Å, and two O have formed a bond of 1.56 Å.", "At a charge of +1, HSE06 leaves a force of 1.0 eV/Å, net of any in the perfect cell, on an atom, so that state might gain up to some tenths of an eV by relaxing.", "HSE06 often makes so wide a gap too narrow, by a few tenths of an eV or, in the widest, by over 2 eV, so levels may lie further from one edge or both than is given, and one just inside the true gap may be missed.", "The remaining notes are on the crystal's structure and ground state.", "An estimate puts this formula's other structure higher. It rests on a stored DFT result in our DFT code's r²SCAN+rVV10, shifted by a fit to the scale of our DFT code's r²SCAN. Only the shift depends on a structure that a learned potential relaxed."], "on_the_method": {"known_error": "This sort of defect wasn't checked systematically, but donors' levels deeper than 0.1 eV were 0.3 eV from measured ones on average, and anion vacancies' 0.5 eV."}}, "run_times": {"this_property": ["Our DFT code, r²SCAN single point (6 atoms, 5×5×5 k-mesh): 4 s on 4 vCPUs (Intel Xeon 6975P-C).", "Our DFT code, HSE06 single point with band energies (6 atoms, 75 k-points, bands at 2 k-points): 12 s on 16 vCPUs (Intel Xeon).", "Our DFT code, r²SCAN single point with band energies (6 atoms, 7×7×7 k-mesh, bands at 4 k-points): 6 s on 4 vCPUs (Intel Xeon).", "Our DFT code, r²SCAN DFPT Γ-point phonons, permittivity and Born charges with their ground state (6 atoms, 5×5×5 k-mesh, further k-points of its own for the field's response): 17 s on 4 vCPUs (AMD EPYC).", "pydefect, finite-size charge corrections, 21 runs: 2 to 3 s each on 4 vCPUs (AMD EPYC), summing to 49 s.", "Its runs, timed or not, include those on the perfect crystal, and the semilocal search for the defect's structures."]}}